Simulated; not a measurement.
{"formula": "La4Co3RuO12", "space_group": "P-1", "property": "refractive index and optical absorption", "method": {"name": "r²SCAN+U by independent particles, moved to HSE06's gap, without excitons, local fields, phonons or spin–orbit coupling", "program": "dft", "known_error": "We have no test on magnets, and in our tests on 54 other crystals with direct gaps over 1.2 eV, it missed the refractive index measured below the gap by 3% on average."}, "notes": ["In a magnet one shift for all transitions is crude, and those within an ion's own shell, which colour many such crystals, are missing. r²SCAN+U misplaces the f levels of La, so the transitions from or to them are unreliable.", "The onsets share the error of HSE06's gap. In our tests on 44 magnetic insulators of 3d metals, HSE06 missed the measured gap, mostly an edge of absorption, by 0.7 eV on average, and was usually too wide.", "Coordinates of k are in the reciprocal axes of the conventional cell.", "The remaining notes are on the crystal's structure and ground state.", "r²SCAN+U can choose the wrong magnetic order, or give one to a crystal that really has none."], "caution": "Some of these results are doubtful; see the notes after them.", "values": {"refractive_index_at_long_wavelengths": 2.48, "electronic_permittivity": 6.15, "refractive_index_at_589_nm": 2.65, "refractive_index_at_589_nm_by_polarisation": {"at 24° from c": 2.44, "at 38° from b": 2.65, "at 42° from a": 2.87}, "birefringence_at_long_wavelengths": 0.046, "birefringence_at_589_nm": 0.429, "abbe_number": null, "onset_of_direct_absorption_at_1_per_μm_eV": 1.81, "onset_above_band_gap_eV": 0.09, "onset_of_direct_absorption_at_10_per_μm_eV": 2.01, "direct_absorption_at_589_nm_per_μm": 13, "efficiency_of_an_ideal_solar_cell_0.5_μm_thick_by_direct_absorption_percent": 25.4}, "structure": {"cell": {"a": 5.535, "b": 5.58, "c": 7.86, "alpha": 89.83, "beta": 89.7, "gamma": 90.24}, "sites": [["La", "2i", 0.0099, 0.4554, 0.7628], ["La", "2i", 0.4953, 0.9643, 0.7624], ["Co", "1a", 0, 0, 0], ["Co", "1b", 0, 0, 0.5], ["Co", "1e", 0.5, 0.5, 0], ["Ru", "1h", 0.5, 0.5, 0.5], ["O", "2i", 0.077, 0.9836, 0.2435], ["O", "2i", 0.2206, 0.7041, 0.542], ["O", "2i", 0.2067, 0.7206, 0.9617], ["O", "2i", 0.2784, 0.208, 0.9622], ["O", "2i", 0.2983, 0.2189, 0.5443], ["O", "2i", 0.4242, 0.4867, 0.2584]], "relaxed_in": "r²SCAN+U (U = 2.3 eV on Co)", "starting_structure": "a guess, made by putting other elements into another crystal's structure, and relaxing or resizing it with learned potentials"}, "ground_state": {"method": "r²SCAN+U", "program": "dft", "energy_above_hull_meV_per_atom": 0, "magnetic_order": "ferromagnetic", "kind_of_order_is_decided_in_this_method": false}, "notes_on_the_results": {"notes": ["Every transition is moved up by 0.66 eV, which makes the least direct gap 1.77 eV, as in HSE06. The band gap in HSE06 is 1.72 eV, and without phonons nothing is absorbed between the two.", "The transition across r²SCAN+U's least direct gap, at the zone-boundary point k = (0, 0, 0.5), is weak: its Kane energy 2|p|²/m is 0.06 eV, as a mean over polarisations. The first transition at that point whose mean Kane energy is 1 eV or more lies 1.73 eV higher.", "Some polarisation reaches 1 per μm at 1.78 eV, and at 1.89 eV all of them do, a spread of 0.11 eV. The first polarisation lies at 18° from c and the last at 41° from b, 81° apart.", "Up to 9 eV, the mean ε₂, smoothed by 0.1 eV, has peaks of 3.0 at 2.1 eV, 5.5 at 3.6 eV and 4.3 at 4.7 eV.", "Light of 589 nm lies above the direct gap, so the index there is the real part of a complex one, which we haven't tested and which can change fast with the wavelength. The mean index doesn't rise from 656 nm to 486, where it is 2.99 and 2.52, so it has no Abbe number.", "Sunlight (AM1.5G) offers 22.0 mA/cm² above the band gap of 1.72 eV, of which a film 500 nm thick on a mirror, with no reflection at its front, absorbs 19.5 by direct transitions. With only the radiative loss of a perfect absorber with that gap, a film's efficiency would be 25.4%.", "HSE06 can hold up moments and open a false gap in a compound of a 4d or 5d metal that is really a metal, as many ruthenates and molybdates are.", "The remaining notes are on the crystal's structure and ground state.", "The magnetic order is undecided, since the lowest states are too close to rank with confidence.", "The gap depends on the order: in r²SCAN+U and on the same k-points, another state, with opposed spins and no net moment, has a gap that is 0.14 eV wider.", "The crystal has moments on Ru, which has no U, and in our tests on such compounds the gap in r²SCAN+U was typically a third of HSE06's.", "The ground state leaves out spin–orbit coupling, which is strong on Ru, and can change or remove the moments, and with them the order and any gap."]}, "run_times": {"this_property": ["HSE06 single point with band energies (20 atoms, 36 k-points, bands at 9 k-points, spin-polarised): 2.3 min on 16 vCPUs (AMD EPYC).", "r²SCAN+U single point with independent-particle optics (20 atoms, 192 k-points, 48-point k-mesh for the optics, 219 bands, k·p interpolation between the k-points, spin-polarised): 1.8 min on 16 vCPUs (AMD EPYC).", "r²SCAN+U single point with independent-particle optics (20 atoms, 192 k-points, 1 k-point for the optics, 94 empty bands, spin-polarised): 4.0 min on 16 vCPUs (AMD EPYC).", "Together these used 2.1 vCPU-hours."]}}